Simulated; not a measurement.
{"formula": "TlTbTe2", "space_group": "R-3m", "property": "Seebeck coefficient against doping and temperature", "of": {"carriers": "holes"}, "method": {"name": "Boltzmann equation at a constant relaxation time, on r²SCAN's bands with spin–orbit coupling and without rVV10", "program": "VASP 6.6.1 and BoltzTraP2 26.3.1", "known_error": "In our tests on 18 doped crystals with gaps under 1 eV in r²SCAN, it missed 76 measured coefficients by 24 μV/K in the median, and nine in ten by under 100."}, "notes": ["The bands are VASP's, with its own PAW files, since our DFT code can't give spin–orbit coupling with the PAW files that we made to hold 4f in the core. So their gap without the coupling can differ from the ground state's.", "BoltzTraP2 interpolated the bands from 374 k-points that symmetry leaves distinct, and misses further points near the edges by about 1 meV.", "Each mass is that of one parabolic band with as many holes and the same conductivity or Seebeck coefficient. Those are of the holes alone, and count the undoped crystal's own among them.", "The values without an axis are for grains of all orientations side by side.", "While one sign of carrier conducts, the coefficient depends on how the relaxation time changes with energy, and not on its length. The second set of values has scattering in proportion to the density of states, which in doped crystals missed measurements by more, nearly always falling short, and sometimes had the wrong sign.", "The highest power factor is sought among the dopings of 10¹⁷ to 10²¹ per cm³ that give the coefficient the carriers' own sign, and leave the Fermi level within 0.5 eV of the gap.", "Doping only moves the Fermi level in the static crystal's bands, which is crude at 10²¹ per cm³. Phonon drag and polarons are left out, and whether the crystal can be so doped or so heated isn't calculated.", "The remaining notes are on the crystal's structure and ground state.", "Tb is calculated as trivalent, with its 4f electrons held in the core, so their moment and levels are left out. Its PAW file is pslibrary's, regenerated with an added f projector that was set by agreement with VASP.", "Without spin–orbit coupling, a narrow gap in r²SCAN+rVV10 of a compound of Sb, Te, Hg or Tl can be too wide as well as too narrow.", "With spin–orbit coupling a gap in r²SCAN+rVV10 is usually too narrow, so it needn't be nearer the real one than the gap without.", "The ground state's values with spin–orbit coupling are our DFT code's without it, plus the changes that VASP finds in r²SCAN, since our DFT code can't add it with our PAW files that hold 4f electrons in the core."], "caution": "Some of these results are doubtful; see the notes after them.", "values": {"net_doping_per_cm3": [1e+18, 1e+19, 1e+20, 1e+21], "seebeck_coefficient_microvolt_per_K": {"300 K": [286, 116, 34, null], "600 K": [374, 193, 67, null], "900 K": [215, 240, 100, null]}, "seebeck_coefficient_with_scattering_by_density_of_states_microvolt_per_K": {"300 K": [233, 76, 9, null], "600 K": [319, 137, 22, null], "900 K": [312, 181, 39, null]}, "seebeck_coefficient_by_axis_microvolt_per_K": {"a": {"300 K": [285, 116, 35, null], "600 K": [372, 194, 70, null], "900 K": [134, 239, 105, null]}, "c": {"300 K": [286, 117, 31, null], "600 K": [377, 191, 62, null], "900 K": [370, 242, 92, null]}}, "conductivity_over_relaxation_time_1e18_per_ohm_m_s": {"300 K": [0.14, 1.3, 9.5, null], "600 K": [0.13, 1.2, 9.3, null], "900 K": [0.26, 1.1, 8.9, null]}, "conductivity_over_relaxation_time_by_axis_1e18_per_ohm_m_s": {"a": {"300 K": [0.12, 1.1, 8.6, null], "600 K": [0.11, 1.1, 8.5, null], "900 K": [0.25, 1.0, 8.2, null]}, "c": {"300 K": [0.17, 1.6, 11, null], "600 K": [0.15, 1.5, 11, null], "900 K": [0.26, 1.3, 10, null]}}, "undoped_seebeck_coefficient_microvolt_per_K": {"600 K": 192, "900 K": 114}, "undoped_seebeck_coefficient_with_scattering_by_density_of_states_microvolt_per_K": {"600 K": 512, "900 K": 337}, "undoped_seebeck_coefficient_by_axis_microvolt_per_K": {"a": {"600 K": 34, "900 K": -5}, "c": {"600 K": 553, "900 K": 391}}, "undoped_conductivity_over_relaxation_time_1e18_per_ohm_m_s": {"600 K": 0.016, "900 K": 0.21}, "undoped_conductivity_over_relaxation_time_by_axis_1e18_per_ohm_m_s": {"a": {"600 K": 0.016, "900 K": 0.22}, "c": {"600 K": 0.014, "900 K": 0.19}}, "undoped_carriers_of_each_sign_per_cm3": {"600 K": 9.2e+16, "900 K": 1.3e+18}, "fermi_level_below_the_valence_band_top_eV": {"300 K": [-0.02, 0.07, 0.32, null], "600 K": [-0.1, 0.04, 0.31, null], "900 K": [-0.15, -0.01, 0.29, null]}, "conductivity_mass_in_electron_masses": {"300 K": [0.21, 0.22, 0.3, null], "600 K": [0.23, 0.24, 0.3, null], "900 K": [0.25, 0.26, 0.32, null]}, "seebeck_mass_in_electron_masses": {"300 K": [0.2, 0.2, 0.24, null], "600 K": [0.2, 0.21, 0.25, null], "900 K": [0.22, 0.22, 0.26, null]}, "highest_power_factor_over_relaxation_time_1e10_W_per_m_K2_s": {"300 K": 1.8, "600 K": 4.8, "900 K": 9.0}, "doping_at_that_power_factor_per_cm3": {"300 K": 7e+18, "600 K": 2e+19, "900 K": 6e+19}, "seebeck_coefficient_at_that_power_factor_microvolt_per_K": {"300 K": 135, "600 K": 135, "900 K": 124}, "gap_of_these_bands_eV": 0.65}, "structure": {"cell": {"a": 4.416, "c": 24.267}, "sites": [["Tl", "3a", 0, 0, 0], ["Tb", "3b", 0, 0, 0.5], ["Te", "6c", 0, 0, 0.2388]], "relaxed_in": "r²SCAN+rVV10", "starting_structure": "a calculated one from the Materials Project"}, "ground_state": {"method": "r²SCAN+rVV10", "program": "our DFT code", "energy_above_hull_meV_per_atom": 0, "magnetic_order_without_4f_moments": "none"}, "notes_on_the_results": {"notes": ["The undoped crystal's own electrons and holes change the coefficient by 10 μV/K or more up to 10¹⁸ per cm³ at 900 K, and the second set's often at heavier doping and lower temperature too. Those values hang on the gap, and on giving electrons and holes the same relaxation time. r²SCAN usually makes a gap too narrow. In our DFT code and without spin–orbit coupling, HSE06 gives these bands a gap of 0.94 eV.", "The bands have a gap of 0.65 eV, against a gap of 0.77 eV without spin–orbit coupling. The 4f electrons of Tb are held in the core. That leaves out their moments, which would scatter the carriers, and their levels, which may lie in the gap and trap them.", "Within 0.3 eV of their top, the valence bands have maxima at the zone-boundary point k = (0, 0, 1.5) (one valley). Here k is in the reciprocal axes of the conventional cell. Valleys with a barrier of under 15 meV between them count as one.", "The undoped values hang on the gap, and the coefficient above all on the assumption that electrons and holes have the same relaxation time. At 600 K they hold only for a perfect crystal, since a real one's defects can outnumber so few carriers. At 300 K the gap is too wide for the sums to give them.", "A null Seebeck coefficient at one doping is where the Fermi level would lie over 0.5 eV beyond the gap, which wasn't calculated.", "The remaining notes are on the crystal's structure and ground state.", "The ground state's band edges weren't searched for again with spin–orbit coupling, so its gap with that may be too wide."]}, "run_times": {"this_property": ["VASP, r²SCAN single point, 2 runs (4 atoms): 15 s (32 k-points, light settings) and 56 s (196 k-points) on 4 vCPUs (AMD EPYC).", "VASP, r²SCAN single point with band energies (4 atoms, 196 k-points, bands at 107 k-points): 2.5 min on 4 vCPUs (AMD EPYC).", "VASP, r²SCAN+SOC single point with band energies, 3 runs (4 atoms, 196 k-points): from 5.2 min (bands at 42 k-points) to 13 min (bands at 234 k-points) on 16 vCPUs (Intel Xeon), summing to 26 min.", "BoltzTraP2, band interpolation and Boltzmann transport (4 atoms, 5 bands, 374 irreducible k-points): 6 s on 4 vCPUs (AMD EPYC).", "BoltzTraP2, band interpolation and search for valleys (4 atoms, 5 bands, 374 irreducible k-points): 5 s on 4 vCPUs (AMD EPYC).", "Together these used 7.2 vCPU-hours."]}}